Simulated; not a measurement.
{"formula": "As2O5", "space_group": "P4_12_12", "property": "piezoelectric response", "method": {"name": "r²SCAN, from the Berry phases and stresses of strained cells, the Born charges and the vibrations at Γ, at 0 K", "program": "dft", "known_error": "In our tests of r²SCAN on three crystals like wurtzite, d₃₃ was 2 to 20% from the measured one, and a soft crystal's coefficients, or those whose electrons' and atoms' parts largely cancel, can be much further off."}, "notes": ["The coefficients are the independent ones of one domain, in Voigt's notation, with x along a and y in the plane of a and b. e is for a held strain, and d for a free crystal.", "The remaining notes are on the crystal's structure and ground state.", "A measured crystal that otherwise matches it is reported with a distortion to a lower symmetry, which the calculated one lacks.", "The gap in r²SCAN is typically 20 to 30% too narrow, by our tests."], "caution": "Some of these results are doubtful; see the notes after them.", "values": {"largest_longitudinal_e_C_per_m2": null, "largest_longitudinal_d_pC_per_N": null, "largest_shear_d_pC_per_N": null, "size_of_hydrostatic_d_pC_per_N": null, "largest_longitudinal_g_mV_m_per_N": null, "largest_thickness_coupling_k2_percent": null, "largest_shear_thickness_coupling_k2_percent": null, "largest_clamped_film_e31f_C_per_m2": null, "largest_harvesting_figure_GPa": null, "e_C_per_m2": null, "d_pC_per_N": null}, "structure": {"cell": {"a": 8.609, "c": 4.634}, "sites": [["As", "4a", 0.0978, 0.0978, 0], ["As", "4a", 0.7159, 0.7159, 0], ["O", "4a", 0.4444, 0.4444, 0], ["O", "8b", 0.0244, 0.7552, 0.6742], ["O", "8b", 0.1554, 0.264, 0.7692]], "relaxed_in": "r²SCAN", "starting_structure": "a measured one from the Crystallography Open Database"}, "ground_state": {"method": "r²SCAN", "program": "dft", "energy_above_hull_meV_per_atom": 0, "magnetic_order": "none"}, "notes_on_the_results": {"notes": ["No reliable coefficients were found. With the atoms free, the lowest eigenvalue of the elastic constants, which counts a shear's constant twice, is −10.2 GPa. That rests on the vibration at 24 cm⁻¹, a small error in which would change it greatly, so the calculation can't tell whether the crystal is mechanically stable. The lowest eigenvalue belongs to a strain in the proportions ε₁ = 1, ε₂ = −1, with x along a and y in the plane of a and b. What the strained cells gave in r²SCAN follows. Those numbers are for a cell that is held in this shape, and don't count as results. Elastic constants, with the atoms free and no field: C₁₁ = 115, C₁₂ = 125, C₁₃ = 76.9, C₃₃ = 218, C₄₄ = 71.2 and C₆₆ = 87.2 GPa. Piezoelectric stress coefficient, with x along a and y in the plane of a and b: e₁₄ = −0.04 C/m².", "The lowest vibration at Γ, at 24 cm⁻¹, is too near zero to tell whether the crystal would distort."]}, "run_times": {"this_property": ["r²SCAN DFPT Γ-point phonons, permittivity and Born charges with their ground state (28 atoms, 54 k-points, further k-points of its own for the field's response): 1.9 min on 16 vCPUs (AMD EPYC).", "r²SCAN single point with Berry-phase polarisation, 5 runs (28 atoms, 54 k-points): 85 s to 2.2 min each on 4 vCPUs (AMD EPYC), summing to 9.3 min.", "Together these used 67 vCPU-minutes."]}}